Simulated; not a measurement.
{"material": "amorphous Si₀.₉Mg₀.₁O₁.₉ on InSb", "family": "amorphous insulators on silicon, germanium and other cubic channels", "design": {"channel": "InSb", "host": "Si", "guest": "Mg", "share": 0.1, "nitrogen": 0}, "what": "one periodic stack of amorphous Si₀.₉Mg₀.₁O₁.₉ and InSb(001), with two interfaces", "formula": "In48Mg7O145Sb40Si63", "method": "A stack is periodic, with two abrupt interfaces on InSb(001), and has no native oxide, interlayer, hydrogen or fixed charge. Both of the channel's faces end in In. The insulator has just enough extra anions to take the electrons of the faces' cut bonds. The insulator was melted and quenched between the faces by the learned potential PET-MAD, with every mass set to 25 u, under restraints that keep the channel whole, its back bonds free of anions, the anions apart and the film unpolarised. Then r²SCAN relaxed it for up to about eight steps at one k-point, with the channel's inner planes held, and lined up the two sides by the potentials at their atoms. The insulator's edges are medians over 6 cells of the glass alone, which PET-MAD quenched and r²SCAN relaxed. They are from PBE0 with 1/ε∞ of exact exchange, in one snapshot of PET-MAD's zero-point and 300 K vibrations. The channel's edges are HSE06's at r²SCAN's lattice, with the valence edge raised as spin–orbit coupling raises r²SCAN's. The code is our DFT code, but for the channel's lattice and spin–orbit shift and the glass's ε∞, which are VASP's.", "check_against_measurements": {"summary": "This method failed its check, against internal photoemission from one group on 12 channels and photoemission from seven groups on silicon. Between channels, a change in the insulator's conduction edge over the channel's valence edge was 0.68 eV off (root mean square), where 0.5 was allowed and predicting no change gives 0.70. A change of insulator was 0.69 eV off for electrons, against 0.64, and 0.87 for holes, against 0.92. Without silica, both were about twice as far off as predicting no change. Against internal photoemission, the conduction edges of insulators other than silica lay 0.5 eV too low on silicon, on average, and 0.5 eV too high on germanium. Barriers for holes were 0.7 eV too high on average, and Al₂O₃'s and HfO₂'s on silicon 0.9 to 2.3 eV too high. Nine of the alloy channels weren't compared, SiGe among them. The channel's gap, which the barrier for electrons subtracts, is unchecked, as are the density, the permittivity and the bonds.", "properties": {}}, "caveats": ["The potential feels no long-range field, and it sets where the ions near the interface end up, and so the interface's dipole. Melting eight pairs again in r²SCAN moved their mean barriers by up to 0.7 eV, and the standard errors leave that out.", "A stack has a gap if r²SCAN gives it over 0.3 eV at its one k-point. The others are averaged in, and the mean is unsound if they are the majority.", "By our own rule, a cell is partly crystallised if its cations' strongest Bragg peak is over half a perfect crystal's. Glassy ones have 0.15 to 0.4 of it, and some lie between.", "The hybrid's gaps of these glasses can miss those of real films by about 2 eV either way. Silica's is 9.9 eV against a measured 8.9 (Afanas'ev and Stesmans, 2000)."], "caution": "Some of these results are doubtful; see the notes after them.", "this_stack": {"electron_barrier_ev": 4.851, "hole_barrier_ev": 4.003, "r2scan_gap_at_one_k_point_ev": 0.424}, "mean_of_all_stacks": {"electron_barrier_ev": 4.613, "hole_barrier_ev": 4.239, "percent_with_a_gap": 90.0}, "partly_crystallised": false, "strongest_bragg_peak_of_the_cations": 0.179, "mean_atom_of_the_channel_faces": {"bonds_to_insulator_anions": 2.0, "bonds_to_insulator_cations": 0.0, "bonds_along_the_face": 0.0, "share_with_under_four_bonds": 0.25}, "largest_force_left_ev_angstrom": 0.432, "quench_ps": 13.8, "structure_from_learned_potential": {"lattice_angstrom": [[13.113, 0.0, 0.0], [0.0, 13.113, 0.0], [0.0, 0.0, 36.041]], "sites_fractional": [["In", 0.0211, 0.0123, 0.4504], ["In", 0.2237, 0.2217, 0.449], ["In", 0.9376, 0.4821, 0.4537], ["In", 0.2456, 0.664, 0.4652], ["In", 0.523, 0.0169, 0.4543], ["In", 0.7574, 0.2843, 0.4535], ["In", 0.5295, 0.5201, 0.4575], ["In", 0.7646, 0.7721, 0.4552], ["Sb", 0.1065, 0.3765, 0.4123], ["Sb", 0.3741, 0.1171, 0.4078], ["Sb", 0.1426, 0.8603, 0.4159], ["Sb", 0.381, 0.6044, 0.4032], ["Sb", 0.6195, 0.3798, 0.4056], ["Sb", 0.8734, 0.13, 0.411], ["Sb", 0.6219, 0.8751, 0.408], ["Sb", 0.8743, 0.6391, 0.4049], ["In", 0.9961, 0.248, 0.3641], ["In", 0.2436, 0.9912, 0.3648], ["In", 0.0122, 0.7631, 0.3642], ["In", 0.2393, 0.4891, 0.3642], ["In", 0.4975, 0.2483, 0.3636], ["In", 0.7547, 0.0042, 0.3646], ["In", 0.4924, 0.7456, 0.3632], ["In", 0.7485, 0.5022, 0.363], ["Sb", 0.125, 0.125, 0.3184], ["Sb", 0.375, 0.375, 0.3184], ["Sb", 0.125, 0.625, 0.3184], ["Sb", 0.375, 0.875, 0.3184], ["Sb", 0.625, 0.125, 0.3184], ["Sb", 0.875, 0.375, 0.3184], ["Sb", 0.625, 0.625, 0.3184], ["Sb", 0.875, 0.875, 0.3184], ["In", 0.0, 0.0, 0.2729], ["In", 0.25, 0.25, 0.2729], ["In", 0.0, 0.5, 0.2729], ["In", 0.25, 0.75, 0.2729], ["In", 0.5, 0.0, 0.2729], ["In", 0.75, 0.25, 0.2729], ["In", 0.5, 0.5, 0.2729], ["In", 0.75, 0.75, 0.2729], ["Sb", 0.125, 0.375, 0.2274], ["Sb", 0.375, 0.125, 0.2274], ["Sb", 0.125, 0.875, 0.2274], ["Sb", 0.375, 0.625, 0.2274], ["Sb", 0.625, 0.375, 0.2274], ["Sb", 0.875, 0.125, 0.2274], ["Sb", 0.625, 0.875, 0.2274], ["Sb", 0.875, 0.625, 0.2274], ["In", 0.0, 0.25, 0.1819], ["In", 0.25, 0.0, 0.1819], ["In", 0.0, 0.75, 0.1819], ["In", 0.25, 0.5, 0.1819], ["In", 0.5, 0.25, 0.1819], ["In", 0.75, 0.0, 0.1819], ["In", 0.5, 0.75, 0.1819], ["In", 0.75, 0.5, 0.1819], ["Sb", 0.125, 0.125, 0.1364], ["Sb", 0.375, 0.375, 0.1364], ["Sb", 0.125, 0.625, 0.1364], ["Sb", 0.375, 0.875, 0.1364], ["Sb", 0.625, 0.125, 0.1364], ["Sb", 0.875, 0.375, 0.1364], ["Sb", 0.625, 0.625, 0.1364], ["Sb", 0.875, 0.875, 0.1364], ["In", 0.0003, 0.9998, 0.0927], ["In", 0.251, 0.247, 0.0923], ["In", 0.9961, 0.5002, 0.0909], ["In", 0.2519, 0.7516, 0.092], ["In", 0.5062, 0.9964, 0.0903], ["In", 0.7414, 0.258, 0.0922], ["In", 0.5006, 0.501, 0.0897], ["In", 0.7547, 0.7452, 0.0897], ["Sb", 0.1113, 0.3619, 0.0468], ["Sb", 0.3651, 0.1139, 0.0474], ["Sb", 0.1262, 0.8775, 0.0488], ["Sb", 0.3657, 0.6222, 0.0458], ["Sb", 0.6446, 0.3954, 0.0434], ["Sb", 0.8813, 0.1407, 0.0537], ["Sb", 0.6494, 0.8867, 0.0451], ["Sb", 0.8583, 0.6001, 0.0419], ["In", 0.9636, 0.2729, 0.9964], ["In", 0.1918, 0.0456, 0.0002], ["In", 0.0189, 0.7084, 0.0118], ["In", 0.2192, 0.4991, 0.0042], ["In", 0.4787, 0.2791, 0.0228], ["In", 0.7885, 0.0169, 0.0017], ["In", 0.5096, 0.7551, 0.0126], ["In", 0.7893, 0.4552, 0.9773], ["Mg", 0.5878, 0.2542, 0.6771], ["O", 0.4423, 0.7334, 0.7239], ["O", 0.9536, 0.2307, 0.8669], ["O", 0.6749, 0.2001, 0.4894], ["O", 0.3477, 0.9426, 0.927], ["O", 0.1737, 0.2953, 0.7144], ["O", 0.7519, 0.5175, 0.5442], ["Mg", 0.4968, 0.0723, 0.7139], ["Si", 0.1296, 0.8805, 0.8645], ["Si", 0.5183, 0.8224, 0.74], ["O", 0.0675, 0.5618, 0.7781], ["O", 0.2574, 0.3984, 0.9472], ["O", 0.536, 0.6512, 0.9086], ["O", 0.4712, 0.9359, 0.7413], ["Si", 0.6667, 0.7339, 0.6856], ["O", 0.0845, 0.0248, 0.5448], ["O", 0.8424, 0.6179, 0.8553], ["O", 0.2478, 0.6513, 0.6111], ["O", 0.8053, 0.283, 0.5814], ["O", 0.9698, 0.6376, 0.7219], ["O", 0.284, 0.0701, 0.8157], ["Si", 0.9298, 0.6997, 0.6153], ["Si", 0.056, 0.197, 0.8872], ["O", 0.4137, 0.4617, 0.488], ["Si", 0.8688, 0.9372, 0.614], ["O", 0.5989, 0.383, 0.7076], ["Si", 0.1346, 0.9976, 0.7123], ["O", 0.0134, 0.0116, 0.7092], ["O", 0.5572, 0.4571, 0.7739], ["O", 0.9942, 0.2429, 0.6068], ["Si", 0.1753, 0.2085, 0.7468], ["O", 0.5541, 0.4344, 0.5694], ["O", 0.7064, 0.5325, 0.9389], ["Si", 0.5128, 0.4903, 0.8136], ["O", 0.456, 0.1676, 0.6686], ["O", 0.1913, 0.0929, 0.7329], ["O", 0.6629, 0.2976, 0.6347], ["O", 0.2669, 0.2487, 0.7746], ["O", 0.2429, 0.3717, 0.8729], ["O", 0.6914, 0.7333, 0.9198], ["O", 0.6286, 0.136, 0.7083], ["Si", 0.9581, 0.601, 0.8702], ["Si", 0.3207, 0.8093, 0.8186], ["Si", 0.4745, 0.7124, 0.5121], ["O", 0.3929, 0.3376, 0.5466], ["Mg", 0.3909, 0.0037, 0.7852], ["Si", 0.4086, 0.1902, 0.6286], ["Si", 0.6029, 0.7109, 0.8119], ["O", 0.9787, 0.1787, 0.6761], ["O", 0.4406, 0.3263, 0.9297], ["Si", 0.51, 0.4231, 0.7339], ["Si", 0.0804, 0.5977, 0.7348], ["O", 0.0507, 0.1369, 0.9829], ["Si", 0.3523, 0.0682, 0.9284], ["Si", 0.8228, 0.6407, 0.8096], ["Mg", 0.2266, 0.2973, 0.8276], ["O", 0.4125, 0.528, 0.9447], ["Si", 0.593, 0.771, 0.8956], ["O", 0.9585, 0.5913, 0.9151], ["Si", 0.1815, 0.3776, 0.9102], ["Si", 0.1631, 0.7373, 0.5999], ["Si", 0.32, 0.5797, 0.8369], ["O", 0.6731, 0.7785, 0.6434], ["O", 0.9088, 0.3177, 0.799], ["O", 0.8044, 0.2939, 0.9727], ["O", 0.6069, 0.0335, 0.8273], ["O", 0.6223, 0.2613, 0.9379], ["Si", 0.5637, 0.1975, 0.5078], ["Si", 0.7519, 0.56, 0.5863], ["O", 0.7334, 0.875, 0.4977], ["O", 0.258, 0.1212, 0.5461], ["O", 0.4913, 0.6723, 0.4709], ["O", 0.8988, 0.0068, 0.961], ["O", 0.777, 0.2612, 0.7275], ["Si", 0.2887, 0.1067, 0.5896], ["O", 0.4102, 0.8514, 0.9874], ["Si", 0.9083, 0.2248, 0.5766], ["O", 0.1704, 0.8302, 0.6297], ["O", 0.7797, 0.7009, 0.6985], ["O", 0.8714, 0.5864, 0.4904], ["O", 0.7256, 0.1008, 0.7717], ["O", 0.2469, 0.9359, 0.5146], ["O", 0.1091, 0.8265, 0.9034], ["O", 0.4969, 0.6223, 0.5417], ["O", 0.4202, 0.271, 0.8138], ["Si", 0.9263, 0.0686, 0.6853], ["O", 0.4291, 0.7463, 0.6097], ["O", 0.0908, 0.7699, 0.7871], ["Si", 0.5296, 0.5533, 0.5774], ["O", 0.9169, 0.0118, 0.6449], ["O", 0.9059, 0.9735, 0.573], ["Si", 0.4961, 0.3248, 0.5707], ["Si", 0.3935, 0.2423, 0.7705], ["O", 0.8416, 0.6459, 0.5897], ["O", 0.4497, 0.5235, 0.7191], ["O", 0.0314, 0.6888, 0.8532], ["O", 0.4122, 0.0942, 0.5977], ["O", 0.2824, 0.8214, 0.7755], ["O", 0.5458, 0.7787, 0.7815], ["O", 0.6033, 0.7764, 0.8506], ["O", 0.4283, 0.3313, 0.7421], ["O", 0.701, 0.1143, 0.9728], ["Si", 0.6617, 0.8601, 0.6104], ["O", 0.5378, 0.8736, 0.9038], ["O", 0.9019, 0.7352, 0.801], ["O", 0.5474, 0.4035, 0.8429], ["O", 0.5664, 0.2383, 0.5507], ["O", 0.1918, 0.9913, 0.673], ["O", 0.9275, 0.6413, 0.654], ["O", 0.3909, 0.3931, 0.9977], ["O", 0.4829, 0.2726, 0.4855], ["O", 0.0491, 0.3644, 0.6645], ["O", 0.0242, 0.0983, 0.9111], ["Si", 0.4299, 0.8693, 0.6077], ["Si", 0.411, 0.6229, 0.916], ["O", 0.3882, 0.4971, 0.8144], ["O", 0.0469, 0.6949, 0.5981], ["O", 0.2235, 0.8207, 0.8456], ["Si", 0.2342, 0.9338, 0.6374], ["O", 0.2792, 0.3101, 0.4888], ["O", 0.8271, 0.506, 0.6977], ["O", 0.1074, 0.4748, 0.916], ["Si", 0.6429, 0.6346, 0.9419], ["O", 0.5213, 0.0803, 0.5041], ["O", 0.3201, 0.1073, 0.8871], ["O", 0.8213, 0.0736, 0.7071], ["O", 0.1635, 0.9947, 0.8713], ["O", 0.6915, 0.8124, 0.57], ["O", 0.1075, 0.3814, 0.8037], ["Si", 0.5309, 0.2815, 0.8359], ["O", 0.2015, 0.5504, 0.831], ["Si", 0.1748, 0.7907, 0.756], ["Si", 0.0251, 0.5216, 0.9444], ["O", 0.2201, 0.0103, 0.6027], ["O", 0.7095, 0.6902, 0.5088], ["O", 0.6822, 0.5169, 0.4745], ["O", 0.8278, 0.5323, 0.791], ["O", 0.3769, 0.6345, 0.6672], ["Si", 0.3676, 0.6456, 0.6233], ["Mg", 0.7522, 0.3977, 0.7172], ["Si", 0.7645, 0.344, 0.6212], ["O", 0.1502, 0.8899, 0.732], ["O", 0.9493, 0.4382, 0.9646], ["Mg", 0.5334, 0.9314, 0.8526], ["Si", 0.6822, 0.1218, 0.8133], ["O", 0.7742, 0.4638, 0.6125], ["O", 0.5548, 0.6022, 0.8237], ["O", 0.885, 0.3494, 0.4728], ["Si", 0.3813, 0.409, 0.9536], ["O", 0.3661, 0.7298, 0.9298], ["O", 0.9374, 0.9878, 0.498], ["Si", 0.4641, 0.6325, 0.699], ["O", 0.6162, 0.2306, 0.8103], ["O", 0.073, 0.2115, 0.7718], ["O", 0.5488, 0.8095, 0.5206], ["O", 0.7175, 0.697, 0.7995], ["O", 0.5467, 0.9067, 0.6102], ["Si", 0.0959, 0.5026, 0.8156], ["Si", 0.9702, 0.2788, 0.6512], ["O", 0.6356, 0.6013, 0.5939], ["O", 0.7872, 0.3443, 0.8653], ["Si", 0.9628, 0.027, 0.5385], ["O", 0.1548, 0.0936, 0.4806], ["O", 0.62, 0.8203, 0.7134], ["O", 0.4643, 0.2915, 0.6124], ["O", 0.015, 0.7844, 0.9639], ["O", 0.9276, 0.151, 0.5433], ["O", 0.3748, 0.895, 0.5683], ["O", 0.2216, 0.8201, 0.964], ["O", 0.0254, 0.878, 0.8397], ["Si", 0.0114, 0.3184, 0.7786], ["Si", 0.3414, 0.8381, 0.9516], ["Si", 0.3899, 0.3472, 0.5013], ["O", 0.4652, 0.1234, 0.9342], ["Si", 0.1088, 0.844, 0.9471], ["O", 0.0026, 0.5007, 0.8465], ["Si", 0.7335, 0.2099, 0.9482], ["O", 0.7775, 0.147, 0.8412], ["Si", 0.7556, 0.571, 0.5042], ["Si", 0.2936, 0.8446, 0.5402], ["O", 0.4081, 0.893, 0.8249], ["O", 0.0033, 0.3724, 0.7379], ["O", 0.5224, 0.224, 0.8751], ["Si", 0.0902, 0.3856, 0.7064], ["O", 0.5823, 0.6415, 0.6845], ["O", 0.1264, 0.5032, 0.71], ["Si", 0.8264, 0.2306, 0.8697], ["O", 0.3519, 0.581, 0.8804], ["O", 0.1686, 0.6865, 0.7317], ["Si", 0.2357, 0.0829, 0.8552], ["O", 0.903, 0.8202, 0.6193], ["Si", 0.0068, 0.0539, 0.9522], ["Si", 0.5141, 0.2301, 0.9193], ["O", 0.2823, 0.2004, 0.6202], ["O", 0.3565, 0.9107, 0.6411], ["O", 0.1502, 0.1803, 0.8559], ["O", 0.0983, 0.9669, 0.9566], ["Si", 0.1874, 0.0455, 0.521], ["O", 0.2783, 0.1099, 0.9601], ["O", 0.7995, 0.186, 0.9116], ["O", 0.3557, 0.7603, 0.5145], ["O", 0.4306, 0.5535, 0.6044], ["O", 0.1053, 0.2798, 0.9162], ["O", 0.8564, 0.3208, 0.6503], ["Mg", 0.8433, 0.4216, 0.8258], ["Si", 0.7376, 0.1476, 0.7299], ["O", 0.0909, 0.5805, 0.9775], ["O", 0.4259, 0.1314, 0.7572], ["Si", 0.0078, 0.7688, 0.8193], ["O", 0.3534, 0.6907, 0.8221], ["Si", 0.6724, 0.8027, 0.5261], ["Si", 0.8724, 0.6158, 0.694], ["O", 0.1998, 0.7838, 0.5597], ["O", 0.7458, 0.9492, 0.6167], ["O", 0.5937, 0.6556, 0.981]]}, "structure_after_r2scan": {"lattice_angstrom": [[13.113, 0.0, 0.0], [0.0, 13.113, 0.0], [0.0, 0.0, 36.041]], "sites_fractional": [["In", 0.0286, 0.0134, 0.4508], ["In", 0.2316, 0.2184, 0.4518], ["In", 0.9456, 0.4716, 0.4504], ["In", 0.2574, 0.6012, 0.4817], ["In", 0.5351, 0.0206, 0.4531], ["In", 0.7298, 0.3177, 0.461], ["In", 0.5276, 0.5057, 0.4629], ["In", 0.7837, 0.745, 0.4551], ["Sb", 0.117, 0.3708, 0.4126], ["Sb", 0.3782, 0.1158, 0.4086], ["Sb", 0.1508, 0.8581, 0.4145], ["Sb", 0.3609, 0.6362, 0.4063], ["Sb", 0.6084, 0.393, 0.4025], ["Sb", 0.8734, 0.1343, 0.4141], ["Sb", 0.6374, 0.8693, 0.4117], ["Sb", 0.891, 0.632, 0.4014], ["In", 0.9966, 0.2466, 0.365], ["In", 0.2463, 0.9937, 0.3643], ["In", 0.0196, 0.77, 0.3621], ["In", 0.247, 0.4964, 0.365], ["In", 0.493, 0.2457, 0.3629], ["In", 0.759, 0.0056, 0.3662], ["In", 0.5, 0.7515, 0.3647], ["In", 0.7525, 0.5064, 0.3619], ["Sb", 0.125, 0.125, 0.3184], ["Sb", 0.375, 0.375, 0.3184], ["Sb", 0.125, 0.625, 0.3184], ["Sb", 0.375, 0.875, 0.3184], ["Sb", 0.625, 0.125, 0.3184], ["Sb", 0.875, 0.375, 0.3184], ["Sb", 0.625, 0.625, 0.3184], ["Sb", 0.875, 0.875, 0.3184], ["In", 0.0, 0.0, 0.2729], ["In", 0.25, 0.25, 0.2729], ["In", 0.0, 0.5, 0.2729], ["In", 0.25, 0.75, 0.2729], ["In", 0.5, 0.0, 0.2729], ["In", 0.75, 0.25, 0.2729], ["In", 0.5, 0.5, 0.2729], ["In", 0.75, 0.75, 0.2729], ["Sb", 0.125, 0.375, 0.2274], ["Sb", 0.375, 0.125, 0.2274], ["Sb", 0.125, 0.875, 0.2274], ["Sb", 0.375, 0.625, 0.2274], ["Sb", 0.625, 0.375, 0.2274], ["Sb", 0.875, 0.125, 0.2274], ["Sb", 0.625, 0.875, 0.2274], ["Sb", 0.875, 0.625, 0.2274], ["In", 0.0, 0.25, 0.1819], ["In", 0.25, 0.0, 0.1819], ["In", 0.0, 0.75, 0.1819], ["In", 0.25, 0.5, 0.1819], ["In", 0.5, 0.25, 0.1819], ["In", 0.75, 0.0, 0.1819], ["In", 0.5, 0.75, 0.1819], ["In", 0.75, 0.5, 0.1819], ["Sb", 0.125, 0.125, 0.1364], ["Sb", 0.375, 0.375, 0.1364], ["Sb", 0.125, 0.625, 0.1364], ["Sb", 0.375, 0.875, 0.1364], ["Sb", 0.625, 0.125, 0.1364], ["Sb", 0.875, 0.375, 0.1364], ["Sb", 0.625, 0.625, 0.1364], ["Sb", 0.875, 0.875, 0.1364], ["In", 0.0074, 0.9924, 0.0931], ["In", 0.2561, 0.2441, 0.0904], ["In", 0.9987, 0.498, 0.0903], ["In", 0.2563, 0.7462, 0.0917], ["In", 0.5049, 0.9971, 0.0899], ["In", 0.743, 0.2566, 0.0928], ["In", 0.5032, 0.4956, 0.0891], ["In", 0.7555, 0.7447, 0.0899], ["Sb", 0.1126, 0.3595, 0.0447], ["Sb", 0.3734, 0.1155, 0.0432], ["Sb", 0.1338, 0.8748, 0.0472], ["Sb", 0.3655, 0.6129, 0.0441], ["Sb", 0.6508, 0.3927, 0.0427], ["Sb", 0.8731, 0.1232, 0.0557], ["Sb", 0.6459, 0.8826, 0.0445], ["Sb", 0.8624, 0.6022, 0.0418], ["In", 0.9594, 0.2532, 0.0021], ["In", 0.1993, 0.0411, 0.9982], ["In", 0.0264, 0.7073, 0.0116], ["In", 0.2194, 0.4961, 0.0002], ["In", 0.508, 0.2612, 0.0118], ["In", 0.7833, 0.0067, 0.9996], ["In", 0.5078, 0.7479, 0.0125], ["In", 0.7961, 0.4578, 0.9794], ["Mg", 0.606, 0.2425, 0.6778], ["O", 0.462, 0.7181, 0.7299], ["O", 0.9527, 0.2364, 0.8723], ["O", 0.6459, 0.1954, 0.4788], ["O", 0.3598, 0.9468, 0.9237], ["O", 0.1906, 0.2982, 0.7148], ["O", 0.7863, 0.4978, 0.548], ["Mg", 0.5116, 0.0644, 0.7151], ["Si", 0.132, 0.8776, 0.8629], ["Si", 0.5319, 0.8162, 0.7426], ["O", 0.0896, 0.5654, 0.7778], ["O", 0.266, 0.398, 0.9468], ["O", 0.5461, 0.6509, 0.9099], ["O", 0.48, 0.9278, 0.7417], ["Si", 0.681, 0.7287, 0.6875], ["O", 0.0976, 0.0192, 0.5449], ["O", 0.8577, 0.62, 0.8519], ["O", 0.2634, 0.6421, 0.6126], ["O", 0.8237, 0.2831, 0.582], ["O", 0.9828, 0.6344, 0.7236], ["O", 0.2789, 0.065, 0.8135], ["Si", 0.9466, 0.6949, 0.6166], ["Si", 0.0574, 0.1948, 0.8888], ["O", 0.3901, 0.4667, 0.4881], ["Si", 0.8837, 0.9322, 0.6142], ["O", 0.6162, 0.374, 0.7071], ["Si", 0.156, 0.998, 0.7097], ["O", 0.0338, 0.0037, 0.7081], ["O", 0.5745, 0.4651, 0.7708], ["O", 0.0098, 0.2373, 0.6081], ["Si", 0.1925, 0.2089, 0.7461], ["O", 0.5657, 0.4289, 0.57], ["O", 0.7099, 0.5279, 0.9397], ["Si", 0.5278, 0.4906, 0.811], ["O", 0.4726, 0.1584, 0.668], ["O", 0.2087, 0.0957, 0.7301], ["O", 0.6796, 0.2808, 0.6345], ["O", 0.2832, 0.2471, 0.7748], ["O", 0.2451, 0.365, 0.8727], ["O", 0.7018, 0.7315, 0.9229], ["O", 0.645, 0.1251, 0.7096], ["Si", 0.9741, 0.6054, 0.8662], ["Si", 0.3287, 0.8061, 0.8198], ["Si", 0.488, 0.703, 0.5137], ["O", 0.3931, 0.3477, 0.5493], ["Mg", 0.3935, 0.9992, 0.7849], ["Si", 0.4245, 0.1806, 0.628], ["Si", 0.6197, 0.7076, 0.8126], ["O", 0.9952, 0.1735, 0.6775], ["O", 0.4464, 0.3416, 0.9196], ["Si", 0.5271, 0.4177, 0.7326], ["Si", 0.0958, 0.5978, 0.7342], ["O", 0.052, 0.1283, 0.9838], ["Si", 0.3536, 0.0722, 0.9248], ["Si", 0.8378, 0.6372, 0.806], ["Mg", 0.2288, 0.2908, 0.8276], ["O", 0.4138, 0.5355, 0.9466], ["Si", 0.6084, 0.7686, 0.8963], ["O", 0.9775, 0.6022, 0.911], ["Si", 0.1865, 0.3724, 0.9105], ["Si", 0.1801, 0.7296, 0.6012], ["Si", 0.3369, 0.5749, 0.8365], ["O", 0.6889, 0.7727, 0.6454], ["O", 0.9266, 0.3115, 0.8001], ["O", 0.8076, 0.2939, 0.9746], ["O", 0.6187, 0.0296, 0.8268], ["O", 0.6139, 0.2665, 0.9454], ["Si", 0.5438, 0.1978, 0.5046], ["Si", 0.7701, 0.5499, 0.5884], ["O", 0.7612, 0.8351, 0.5005], ["O", 0.2739, 0.1138, 0.5449], ["O", 0.5088, 0.658, 0.4731], ["O", 0.8979, 0.0036, 0.9608], ["O", 0.7917, 0.2535, 0.7281], ["Si", 0.3067, 0.097, 0.5881], ["O", 0.4202, 0.8421, 0.9814], ["Si", 0.9255, 0.2227, 0.5774], ["O", 0.1877, 0.8231, 0.6308], ["O", 0.7932, 0.6949, 0.7008], ["O", 0.8543, 0.5741, 0.4835], ["O", 0.745, 0.0921, 0.7726], ["O", 0.2578, 0.9268, 0.5147], ["O", 0.1055, 0.8225, 0.9012], ["O", 0.4982, 0.6106, 0.5437], ["O", 0.4374, 0.2611, 0.8151], ["Si", 0.9439, 0.0618, 0.6857], ["O", 0.4408, 0.7398, 0.607], ["O", 0.0953, 0.7838, 0.7806], ["Si", 0.543, 0.5477, 0.5791], ["O", 0.9313, 0.0081, 0.645], ["O", 0.9189, 0.9705, 0.5733], ["Si", 0.5002, 0.324, 0.5704], ["Si", 0.4095, 0.2368, 0.7717], ["O", 0.859, 0.6362, 0.5923], ["O", 0.4616, 0.5112, 0.7148], ["O", 0.0462, 0.6901, 0.8464], ["O", 0.4306, 0.087, 0.5961], ["O", 0.2959, 0.8094, 0.7761], ["O", 0.5617, 0.7852, 0.7854], ["O", 0.6294, 0.7694, 0.8518], ["O", 0.4491, 0.3256, 0.7442], ["O", 0.7004, 0.1186, 0.9757], ["Si", 0.6782, 0.8508, 0.6113], ["O", 0.5504, 0.8707, 0.9024], ["O", 0.9109, 0.7356, 0.7967], ["O", 0.5626, 0.4013, 0.8391], ["O", 0.5632, 0.2392, 0.5466], ["O", 0.209, 0.9946, 0.6695], ["O", 0.944, 0.6416, 0.6562], ["O", 0.4165, 0.379, 0.992], ["O", 0.4644, 0.2817, 0.4857], ["O", 0.0634, 0.3605, 0.6646], ["O", 0.0244, 0.0943, 0.9115], ["Si", 0.446, 0.8629, 0.6061], ["Si", 0.42, 0.6222, 0.9143], ["O", 0.4031, 0.4979, 0.8108], ["O", 0.0635, 0.6878, 0.5993], ["O", 0.2257, 0.8182, 0.8438], ["Si", 0.2515, 0.9278, 0.6361], ["O", 0.2619, 0.3104, 0.4952], ["O", 0.8439, 0.5006, 0.6977], ["O", 0.1118, 0.4685, 0.9166], ["Si", 0.6497, 0.6318, 0.9435], ["O", 0.4994, 0.0826, 0.5025], ["O", 0.323, 0.1104, 0.8833], ["O", 0.8401, 0.0657, 0.7083], ["O", 0.1697, 0.9897, 0.8725], ["O", 0.7101, 0.7984, 0.5721], ["O", 0.1218, 0.3815, 0.8023], ["Si", 0.5502, 0.2785, 0.8347], ["O", 0.2183, 0.5469, 0.8315], ["Si", 0.1909, 0.7914, 0.7533], ["Si", 0.0299, 0.5273, 0.9421], ["O", 0.2389, 0.9987, 0.5997], ["O", 0.7014, 0.6557, 0.5156], ["O", 0.6732, 0.4698, 0.4879], ["O", 0.8481, 0.5274, 0.7887], ["O", 0.3928, 0.6455, 0.669], ["Si", 0.3834, 0.6419, 0.6248], ["Mg", 0.7697, 0.3908, 0.717], ["Si", 0.7786, 0.3356, 0.6224], ["O", 0.1855, 0.8927, 0.7288], ["O", 0.9477, 0.4545, 0.9623], ["Mg", 0.5456, 0.9251, 0.8508], ["Si", 0.6962, 0.1161, 0.8132], ["O", 0.7793, 0.4575, 0.6173], ["O", 0.5668, 0.6012, 0.8243], ["O", 0.8768, 0.3457, 0.4701], ["Si", 0.3916, 0.4113, 0.9504], ["O", 0.3699, 0.7324, 0.9212], ["O", 0.9469, 0.9873, 0.4985], ["Si", 0.4794, 0.6265, 0.7003], ["O", 0.6322, 0.2257, 0.8081], ["O", 0.0906, 0.2106, 0.7713], ["O", 0.5658, 0.7959, 0.5231], ["O", 0.7285, 0.6855, 0.7958], ["O", 0.5632, 0.897, 0.6098], ["Si", 0.1128, 0.5026, 0.8148], ["Si", 0.9855, 0.2728, 0.6523], ["O", 0.6532, 0.5948, 0.5916], ["O", 0.7863, 0.3438, 0.862], ["Si", 0.9757, 0.024, 0.539], ["O", 0.1664, 0.0859, 0.4807], ["O", 0.6326, 0.8139, 0.7155], ["O", 0.4762, 0.2844, 0.6118], ["O", 0.0227, 0.7791, 0.963], ["O", 0.9434, 0.1487, 0.5442], ["O", 0.3926, 0.8907, 0.5666], ["O", 0.2303, 0.8223, 0.9589], ["O", 0.0306, 0.8795, 0.8367], ["Si", 0.0266, 0.3163, 0.7781], ["Si", 0.3498, 0.8381, 0.9458], ["Si", 0.373, 0.3515, 0.5048], ["O", 0.4613, 0.137, 0.9325], ["Si", 0.1133, 0.8403, 0.9448], ["O", 0.0195, 0.5014, 0.8454], ["Si", 0.7309, 0.215, 0.9509], ["O", 0.7877, 0.1426, 0.8425], ["Si", 0.7564, 0.5448, 0.5083], ["Si", 0.309, 0.8372, 0.5399], ["O", 0.4134, 0.8931, 0.826], ["O", 0.0164, 0.3697, 0.7374], ["O", 0.5532, 0.2262, 0.8753], ["Si", 0.1042, 0.385, 0.7063], ["O", 0.5971, 0.636, 0.6858], ["O", 0.1396, 0.5025, 0.7094], ["Si", 0.8257, 0.2324, 0.8706], ["O", 0.3736, 0.5632, 0.8794], ["O", 0.1827, 0.6869, 0.7294], ["Si", 0.2341, 0.0795, 0.8536], ["O", 0.92, 0.8155, 0.6191], ["Si", 0.0078, 0.0479, 0.9523], ["Si", 0.5179, 0.2398, 0.9175], ["O", 0.2981, 0.188, 0.6197], ["O", 0.3738, 0.9045, 0.6399], ["O", 0.1464, 0.1752, 0.8555], ["O", 0.0988, 0.9614, 0.956], ["Si", 0.2006, 0.0372, 0.5209], ["O", 0.2745, 0.1076, 0.9558], ["O", 0.7849, 0.1933, 0.912], ["O", 0.3708, 0.7518, 0.5147], ["O", 0.4513, 0.5475, 0.6095], ["O", 0.1135, 0.2729, 0.9178], ["O", 0.8712, 0.3139, 0.6515], ["Mg", 0.8542, 0.4163, 0.8238], ["Si", 0.7551, 0.1388, 0.7307], ["O", 0.0986, 0.5833, 0.9754], ["O", 0.4373, 0.125, 0.7576], ["Si", 0.0167, 0.773, 0.814], ["O", 0.3676, 0.6911, 0.8272], ["Si", 0.688, 0.7754, 0.529], ["Si", 0.887, 0.6117, 0.6953], ["O", 0.2184, 0.7755, 0.5611], ["O", 0.7606, 0.9415, 0.6171], ["O", 0.6014, 0.6519, 0.9828]]}, "definitions": "The barrier for holes is the channel's valence edge less the insulator's, and that for electrons is the insulator's conduction edge less the channel's. By our own rule, the glass's valence edge passes over one filled level for every 20 anions, which in oxides usually puts it 0.2 to 0.7 eV under the highest, and with nitrogen can put it further. Its conduction edge passes over up to as many empty levels that are spread over fewer than ten atoms.", "notes_on_the_results": {"caveats": ["The channel has next to no gap in this calculation, and any that the real one has would lower the barrier for electrons."]}, "run_times": ["r²SCAN and HSE06 on the channel's crystal in our DFT code (8 atoms): 59 s on 16 vCPUs (AMD EPYC).", "melt, quench and vibrations of the glass with PET-MAD, 6 runs (116 atoms): 1,085 to 1,237 s each on 4 vCPUs (Intel Xeon).", "r²SCAN relaxation of the glass in our DFT code, 6 runs (116 atoms): 180 to 485 s each on 16 vCPUs (AMD EPYC, Intel Xeon).", "levels of the glass in our DFT code, once with HSE06 and twice with dielectric-dependent PBE0, 6 runs (116 atoms): 208 to 313 s each on 16 vCPUs (AMD EPYC).", "melt and quench of the insulator on the channel with PET-MAD, 10 runs (303 atoms): 1,390 to 2,011 s each on 16 vCPUs (AMD EPYC).", "r²SCAN relaxation of the stack in our DFT code, 10 runs (303 atoms): 459 to 1,261 s each on 16 vCPUs (AMD EPYC, Intel Xeon)."]}